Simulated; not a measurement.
{"material": "amorphous La₀.₉Ca₀.₁O₁.₄₅ on Si", "family": "amorphous insulators on silicon, germanium and other cubic channels", "design": {"channel": "Si", "host": "La", "guest": "Ca", "share": 0.1, "nitrogen": 0}, "what": "band alignment of amorphous La₀.₉Ca₀.₁O₁.₄₅ and Si(001), as the mean of 10 stacks", "method": "A stack is periodic, with two abrupt interfaces on Si(001), and has no native oxide, interlayer, hydrogen or fixed charge. The insulator has just enough extra anions to take the electrons of the faces' cut bonds. The insulator was melted and quenched between the faces by the learned potential PET-MAD, with every mass set to 25 u, under restraints that keep the channel whole, its back bonds free of anions, the anions apart and the film unpolarised. Then r²SCAN relaxed it for up to about eight steps at one k-point, with the channel's inner planes held, and lined up the two sides by the potentials at their atoms. The insulator's edges are medians over 6 cells of the glass alone, which PET-MAD quenched and r²SCAN relaxed. They are from PBE0 with 1/ε∞ of exact exchange, in one snapshot of PET-MAD's zero-point and 300 K vibrations. The channel's edges are HSE06's at r²SCAN's lattice, with the valence edge raised as spin–orbit coupling raises r²SCAN's. The code is our DFT code, but for the channel's lattice and spin–orbit shift and the glass's ε∞, which are VASP's. The optical permittivity is from r²SCAN in VASP.", "check_against_measurements": {"summary": "This method failed its check, against internal photoemission from one group on 12 channels and photoemission from seven groups on silicon. Between channels, a change in the insulator's conduction edge over the channel's valence edge was 0.68 eV off (root mean square), where 0.5 was allowed and predicting no change gives 0.70. A change of insulator was 0.69 eV off for electrons, against 0.64, and 0.87 for holes, against 0.92. Without silica, both were about twice as far off as predicting no change. Against internal photoemission, the conduction edges of insulators other than silica lay 0.5 eV too low on silicon, on average, and 0.5 eV too high on germanium. Barriers for holes were 0.7 eV too high on average, and Al₂O₃'s and HfO₂'s on silicon 0.9 to 2.3 eV too high. Nine of the alloy channels weren't compared, SiGe among them. The channel's gap, which the barrier for electrons subtracts, is unchecked, as are the density, the permittivity and the bonds.", "properties": {}}, "caveats": ["The potential feels no long-range field, and it sets where the ions near the interface end up, and so the interface's dipole. Melting eight pairs again in r²SCAN moved their mean barriers by up to 0.7 eV, and the standard errors leave that out.", "A stack has a gap if r²SCAN gives it over 0.3 eV at its one k-point. The others are averaged in, and the mean is unsound if they are the majority.", "By our own rule, a cell is partly crystallised if its cations' strongest Bragg peak is over half a perfect crystal's. Glassy ones have 0.15 to 0.4 of it, and some lie between.", "The hybrid's gaps of these glasses can miss those of real films by about 2 eV either way. Silica's is 9.9 eV against a measured 8.9 (Afanas'ev and Stesmans, 2000)."], "against_photoemission": "This very pair wasn't compared. In the check's AlLaO₃ on Si, the insulator's conduction edge over the channel's valence edge is within 0.1 eV of one group's measured value, and the barrier for holes is 0.36 eV above what follows from that group's gap of the insulator. In the check's LaLuO₃ on Si, the insulator's conduction edge over the channel's valence edge is 0.12 eV below one group's measured value, and the barrier for holes is 0.21 eV above what follows from that group's gap of the insulator. In the check's LaScO₃ on Si, the insulator's conduction edge over the channel's valence edge is 0.18 eV below one group's measured value, and the barrier for holes is within 0.1 eV of what follows from that group's gap of the insulator. This design may miss by another amount.", "percent_of_stacks_with_a_gap": 100.0, "channel_gap_ev": 1.117, "values": {"electron_barrier_ev": 1.437, "hole_barrier_ev": 2.209, "insulator_gap_ev": 4.762, "density_g_cm3": 5.599, "optical_permittivity": 4.005}, "standard_errors_of_sampling": {"electron_barrier_ev": 0.114, "hole_barrier_ev": 0.093, "insulator_gap_ev": 0.101, "density_g_cm3": 0.077, "optical_permittivity": 0.047}, "standard_deviation_between_stacks_ev": 0.24, "with_the_glass_edges_from": {"r2scan": {"electron_barrier_ev": 0.907, "hole_barrier_ev": 1.349}, "hse06": {"electron_barrier_ev": 1.315, "hole_barrier_ev": 2.01}, "dielectric_dependent_pbe0_at_rest": {"electron_barrier_ev": 1.571, "hole_barrier_ev": 2.384}}, "partly_crystallised_but_counted_with_the_rest": {"stacks": "0 of 10", "cells_of_the_glass": "1 of 6"}, "definitions": "The barrier for holes is the channel's valence edge less the insulator's, and that for electrons is the insulator's conduction edge less the channel's. By our own rule, the glass's valence edge passes over one filled level for every 20 anions, which in oxides usually puts it 0.2 to 0.7 eV under the highest, and with nitrogen can put it further. Its conduction edge passes over up to as many empty levels that are spread over fewer than ten atoms.", "run_times": ["r²SCAN and HSE06 on the channel's crystal in our DFT code (8 atoms): 26 s on 16 vCPUs (Intel Xeon).", "melt, quench and vibrations of the glass with PET-MAD, 6 runs (93 atoms): 1,670 to 1,795 s each on 4 vCPUs (AMD EPYC).", "r²SCAN relaxation of the glass in our DFT code, 6 runs (93 atoms): 299 to 1,258 s each on 16 vCPUs (AMD EPYC, Intel Xeon).", "levels of the glass in our DFT code, once with HSE06 and twice with dielectric-dependent PBE0, 6 runs (93 atoms): 325 to 815 s each on 16 vCPUs (AMD EPYC, Intel Xeon).", "melt and quench of the insulator on the channel with PET-MAD, 10 runs (202 atoms): 505 to 1,480 s each on 16 vCPUs (AMD EPYC, Intel Xeon).", "r²SCAN relaxation of the stack in our DFT code, 10 runs (202 atoms): 169 to 538 s each on 16 vCPUs (AMD EPYC, Intel Xeon)."]}